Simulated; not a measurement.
{"formula": "K2Ca(CO3)2", "space_group": "R-3m", "property": "lattice thermal conductivity", "of": {"temperature_K": 300}, "method": {"name": "the phonons' Boltzmann equation with three-phonon, four-phonon and isotope scattering, and wave-like tunnelling between branches, on forces from r²SCAN", "program": "The DFT code, and phono3py 4.13, with our own scripts for the force constants, the four-phonon rates and the isotopes' scattering", "known_error": "In our test of r²SCAN near 300 K on 44 crystals that are bonded in three dimensions, it lay typically 13% above single crystals' measured values and 50% above polycrystals', and one in ten was off by a factor of 2. Our first tests had four-phonon rates from the quartic constants alone. With this record's method, on r²SCAN's or r²SCAN+rVV10's forces from the DFT code, 68 crystals' conductivities near 300 K lay a median of 12% above their measured values, and missed them by a factor of 1.3 on average. Most of those have no molecular ion."}, "notes": ["The conductivity is a mean over directions, for the perfect lattice as it is at 0 K, whether or not that survives to this temperature.", "The force constants were fitted to the forces in 92 randomly displaced supercells, with Born charges found by perturbation theory with r²SCAN.", "The strongest bonds set the cubic forces' share, which says little of a loosely held atom.", "The carriers' medians are weighted by the heat that each mode carries, and that of the free path needn't be the product of the other two. These medians follow whichever modes still carry the heat, so more scattering can raise them.", "Branches are counted from the lowest at each wavevector.", "The phonons' mesh has 729 wavevectors, and a listed mode's share of the heat is that of all its equivalent wavevectors together. The modes nearest Γ also stand for the longer waves that the mesh misses, so their shares, and those of the lowest frequencies, depend on the mesh. The four-phonon rates are sampled at random, so the lifetime and share of a mode that is scattered mostly that way can be far off.", "Tunnelling between branches is in the conductivity, and is left out of the shares of the heat and of the medians.", "Wavevectors q are in the reciprocal axes of the conventional cell.", "The remaining notes are on the crystal's structure and ground state.", "The gap in r²SCAN is typically 20 to 30% too narrow, by our tests."], "values": {"conductivity_W_per_m_K": 2.3, "conductivity_by_axis_W_per_m_K": {"a": 2.5, "b": 2.5, "c": 1.8}, "isotopically_pure_conductivity_W_per_m_K": 2.3, "conductivity_in_100_nm_grains_W_per_m_K": 2.0, "conductivity_by_axis_within_one_100_nm_grain_W_per_m_K": {"a": 2.3, "b": 2.3, "c": 1.5}, "frequency_below_which_heat_is_carried_in_100_nm_grains_cm-1": {"50%": 75, "90%": 210}, "percent_of_heat_by_the_lowest_three_branches_in_100_nm_grains": 58, "lattice_thermal_diffusivity_mm2_per_s": 1.1, "isochoric_heat_capacity_MJ_per_m3_K": 2.06, "heat_carriers": {"median_free_path_nm": 7.1, "median_speed_km_per_s": 2.5, "median_lifetime_ps": 2.8, "percent_of_heat_capacity_that_carries_half_the_heat": 2.1}, "frequency_below_which_heat_is_carried_cm-1": {"50%": 67, "90%": 204}, "percent_of_heat_by_frequency_cm-1": {"0 to 50": 28, "50 to 100": 39, "100 to 150": 16, "150 to 200": 7, "200 to 250": 4, "250 to 300": 2, "over 300": 4}, "percent_of_heat_by_branch": {"1": 27, "2": 19, "3": 17, "4": 3, "5": 5, "6": 5, "7 to 33": 24}, "modes_that_carry_the_most_heat": [{"branch": 3, "at": "q = (1/9, 0, 0)", "equivalent_wavevectors": 6, "frequency_cm-1": 54, "speed_km_per_s": 6.2, "lifetime_ps": 4.2, "percent_of_heat": 3.7}, {"branch": 3, "at": "q = (1/9, 0, 1/3)", "equivalent_wavevectors": 6, "frequency_cm-1": 57, "speed_km_per_s": 6.1, "lifetime_ps": 5.0, "percent_of_heat": 3.4}, {"branch": 3, "at": "q = (0, 0, 1/3)", "equivalent_wavevectors": 2, "frequency_cm-1": 28, "speed_km_per_s": 4.5, "lifetime_ps": 23, "percent_of_heat": 2.8}, {"branch": 1, "at": "q = (0, 1/9, 1/3)", "equivalent_wavevectors": 6, "frequency_cm-1": 27, "speed_km_per_s": 2.9, "lifetime_ps": 18, "percent_of_heat": 2.8}, {"branch": 2, "at": "q = (1/9, 0, 0)", "equivalent_wavevectors": 6, "frequency_cm-1": 32, "speed_km_per_s": 3.8, "lifetime_ps": 7.1, "percent_of_heat": 2.4}, {"branch": 1, "at": "q = (1/9, 0, 0)", "equivalent_wavevectors": 6, "frequency_cm-1": 18, "speed_km_per_s": 2.3, "lifetime_ps": 20, "percent_of_heat": 2.3}, {"branch": 1, "at": "q = (1/9, 0, 1/3)", "equivalent_wavevectors": 6, "frequency_cm-1": 29, "speed_km_per_s": 3.0, "lifetime_ps": 14, "percent_of_heat": 2.2}, {"branch": 2, "at": "q = (0, 1/9, 1/3)", "equivalent_wavevectors": 6, "frequency_cm-1": 33, "speed_km_per_s": 3.5, "lifetime_ps": 8.8, "percent_of_heat": 2.0}], "heat_capacity_weighted_anharmonic_linewidth_percent_of_frequency": 3.7, "cubic_forces_at_classical_thermal_displacements_percent_of_harmonic": 14, "four_phonon_percent_of_heat_carrying_phonons_scattering": 18, "tunnelling_percent_of_conductivity": 15}, "structure": {"cell": {"a": 5.381, "c": 17.994}, "sites": [["K", "6c", 0, 0, 0.2088], ["Ca", "3a", 0, 0, 0], ["C", "6c", 0, 0, 0.4125], ["O", "18h", 0.1382, 0.8618, 0.5871]], "relaxed_in": "r²SCAN", "starting_structure": "a measured one from the Crystallography Open Database"}, "ground_state": {"method": "r²SCAN", "program": "dft", "energy_above_hull_meV_per_atom": 0, "magnetic_order": "none"}, "notes_on_the_results": {"notes": ["The isotopes' scattering is by Tamura's formula, with each atom's density of modes from our own sum over 30,303 wavevectors, in place of phono3py's widths.", "The four-phonon rates are our own sum of the golden rule. Beside the quartic constants, their amplitude has the cubic ones in second order, which cancel much of the quartic term where stiff bonds swing.", "Resonances, which the three-phonon rates already count, are subtracted from the four-phonon ones, and a rate that then falls below zero is set to zero.", "The conductivity along c may not be converged, since the mesh of phonons has no more wavevectors along c than the coarser one that checks it.", "The conductivity would be 23% higher without four-phonon scattering, and 2% lower in the relaxation-time approximation.", "Our own correction for the longest sound waves, which phono3py's mesh samples poorly, gives 9% of the conductivity.", "The grains' walls are taken to scatter every phonon. The conductivity in grains includes 0.35 W/(m K) of tunnelling, which was calculated again with the walls' scattering added to the modes' widths. The values by axis within one grain include tunnelling.", "Tunnelling isn't calculated again for the mean values without four-phonon scattering and with one isotope of each element, but is held at 0.35 W/(m K).", "By the fitted force constants, the lowest optical mode at Γ is 69 cm⁻¹, with 75% of its kinetic energy on O and 16% on K; and the lowest mode of the waves that double the cell, at q = (0, 0, 3/2), is 60 cm⁻¹, moving the atoms mostly perpendicular to c, with 47% of its kinetic energy on O, 23% on Ca, 18% on K and 12% on C. A mode can be low because its atoms are heavy, so these shares needn't show which atom is held most loosely.", "A separate calculation of its harmonic spectrum, by frozen waves, found no imaginary mode at its own wavevectors."]}, "run_times": {"this_property": ["Drawing of randomly displaced supercells: 1 s on 4 vCPUs (Intel Xeon).", "r²SCAN single point, 84 runs: from 9 s (33 atoms, 6 k-points) to 20 s (55 atoms, 6 k-points) on 4 vCPUs (AMD EPYC), summing to 21 min.", "r²SCAN single point, 12 runs (55 atoms): from 7 s to 10 s (both of those: 2×2×2 k-mesh) on 16 vCPUs (AMD EPYC), summing to 96 s.", "r²SCAN DFPT permittivity and Born charges with their ground state (11 atoms, 108 k-points, further k-points of its own for the field's response): 9 s on 16 vCPUs (AMD EPYC).", "phono3py and our own script, phonon Boltzmann transport with three-phonon scattering and randomly sampled four-phonon processes, after a fit of force constants to given forces (11 atoms, 729 three-phonon q-points): 8.0 min on 16 vCPUs (Intel Xeon).", "Together these used 4.0 vCPU-hours."]}}